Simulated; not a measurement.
{"formula": "LaTe", "space_group": "P6_3/mmc", "property": "plasma frequency and Fermi velocity", "method": {"name": "r²SCAN+rVV10", "program": "The DFT code and BoltzTraP2 26.3.1", "known_error": "In our tests on 28 metals, its plasma frequencies missed the measured ones by 13% in the median and were mostly too high, most of all in the magnets Fe and FeSn, at 1.7 and 2.6 times the measured."}, "notes": ["BoltzTraP2 interpolated the bands from 135 irreducible k-points. The sums over the Fermi surface are at 300 K, without spin–orbit coupling. The plasma frequency is Drude's, unscreened. All electrons are taken to have one mean free path λ, which isn't calculated. Correlations that make electrons heavier are left out.", "These are the figures of the magnetic order that is given, and can change much with that order."], "caution": "Some of these results are doubtful; see the notes after them.", "values": {"plasma_frequency_eV": 1.45, "rms_fermi_velocity_1e5_m_per_s": 3.62, "resistivity_times_mean_free_path_1e-16_ohm_m2": 91.2, "lowest_plasma_frequency_eV": 1.34, "highest_plasma_frequency_eV": 1.64, "resistivity_times_mean_free_path_along_best_axis_1e-16_ohm_m2": 73.4, "resistivity_times_mean_free_path_along_worst_axis_1e-16_ohm_m2": 104}, "structure": {"cell": {"a": 4.398, "c": 8.098}, "sites": [["La", "2c", "1/3", "2/3", 0.25], ["Te", "2a", 0, 0, 0]], "relaxed_in": "r²SCAN+rVV10", "starting_structure": "a calculated one from the Alexandria database"}, "ground_state": {"method": "r²SCAN+rVV10", "program": "dft", "energy_above_hull_meV_per_atom": 44, "magnetic_order": "antiferromagnetic"}, "notes_on_the_results": {"notes": ["The plasma frequency is 1.34 eV in the ab plane and 1.64 along c, with a root mean square of 1.45. On their own k-mesh, these sums have 0.21 states per eV and atom at the Fermi level.", "The resistivity times λ is 104 × 10⁻¹⁶ Ω m² in the ab plane and 73.4 along c, with a harmonic mean of 91.2.", "In this method it has few carriers, whose number rests on a slight overlap of the bands, so these figures are only rough.", "The remaining notes are on the crystal's structure and ground state.", "The crystal lies 44 meV per atom above another structure of this formula, a measured one (COD 4344351) in space group Fm-3m.", "Only some starts reach its moments, and DFT often gives such a metal moments that the real one lacks, so this one's may not be real."]}, "run_times": {"this_property": ["r²SCAN+rVV10 single point with band energies, 3 runs (4 atoms, 2,025 k-points, spin-polarised): from 40 s (bands at 135 k-points) to 50 s (bands at 320 k-points) on 16 vCPUs (Intel Xeon), summing to 2.3 min.", "BoltzTraP2, band interpolation and Boltzmann transport, 2 runs (4 atoms, 8 bands): 3 s (64 irreducible k-points) and 3 s (135 irreducible k-points) on 4 vCPUs (AMD EPYC).", "Together these used 37 vCPU-minutes."]}}